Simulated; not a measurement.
{"formula": "YFeO3", "space_group": "Pnma", "property": "the optical frequencies, with the atoms that move in each", "method": {"name": "lattice dynamics at Γ, starting from the crystal as relaxed in RPBE", "program": "our DFT code", "run_in": "RPBE", "as_run": ["Our DFT code calculated the vibrations at Γ by perturbation theory in RPBE, for the relaxed crystal, in its magnetic order."], "in_general": "The harmonic frequencies at the zone centre of the primitive cell are calculated in the ground state's own method and magnetic order, for a metal or an insulator. They leave out the longitudinal shift, anharmonicity and the rest of the zone, so they can't show that a crystal is stable. Against 15 or more crystals' measurements, r²SCAN's and HSE06's highest frequency was typically 2 or 3% off, more if soft. Our DFT code gives the force constants, or VASP the forces on displaced atoms, from which our own scripts take them. The scripts impose the crystal's symmetry and the acoustic sum rule, and find the modes."}, "notes": ["Our DFT code calculated the vibrations at Γ by perturbation theory in RPBE, for the relaxed crystal, in its magnetic order."], "structure": {"cell": {"a": 5.688, "b": 7.75, "c": 5.337}, "sites": [["Y", "4c", 0.0712, 0.25, 0.4794], ["Fe", "4a", 0, 0, 0], ["O", "4c", 0.4571, 0.25, 0.6164], ["O", "8d", 0.194, 0.5599, 0.6945]], "relaxed_in": "RPBE", "starting_structure": "a measured one from the Crystallography Open Database"}, "values": {"lowest_optical_vibration_at_Γ_in_cm⁻¹": 77, "highest_vibration_at_Γ_without_the_longitudinal_shift_in_cm⁻¹": 533}, "notes_on_the_results": {"notes": ["Optical vibrations at Γ in cm⁻¹, each with the element that has the largest share of its kinetic energy: 77 (60% Y), 98 (64% Y), 104 (56% Y), 129 (74% O), 131 (95% Y), 133 (85% Fe), 135 (95% Y), 136 (88% Y), 139 (71% Fe), 153 (68% Y), 158 (76% Y), 161 (82% Fe), 165 (72% Fe), 174 (44% Y), 185 (46% Fe), 185 (54% O), 191 (85% Fe), 195 (95% Y), 203 (51% O), 244 (78% O), 245 (73% Fe), 251 (77% O), 252 (60% Fe), 269 (80% Fe), 270 (67% Fe), 283 (61% O), 284 (74% O), 290 (89% O), 295 (95% O), 298 (99% O), 312 (98% O), 312 (98% O), 314 (81% O), 316 (41% O), 318 (99% O), 323 (57% Fe), 324 (97% O), 325 (99% O), 338 (97% O), 368 (81% O), 385 (84% O), 397 (97% O), 399 (99% O), 430 (100% O), 430 (98% O), 455 (99% O), 456 (100% O), 457 (100% O), 460 (98% O), 470 (97% O), 474 (99% O), 492 (87% O), 499 (96% O), 499 (94% O), 504 (100% O), 520 (100% O), 533 (100% O). In a polar crystal these are the transverse frequencies.", "Each element's frequency in cm⁻¹, if one of its atoms moved in every primitive cell, all in step, with the other atoms held, as a root mean square over sites and directions: Y 176, Fe 220 and O 374. The root mean square of all the frequencies at Γ, with the three acoustic ones as zero, is 316 cm⁻¹."]}, "run_times": {"this_calculation": ["Our DFT code, RPBE DFPT Γ-point phonons with their ground state (20 atoms, 180 k-points, spin-polarised): 22 min on 16 vCPUs (AMD EPYC)."]}}